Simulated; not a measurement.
{"film": "amorphous Ga₂O₃", "guest": "Pd", "method": "Plane-wave PAW DFT in our DFT code, at Γ, in fixed periodic cells with one added atom of the guest. Many starts were proposed by a learned potential, and r²SCAN found every structure here, with a cutoff of 330 eV, coarse grids and a held total spin. Energies are single points at those structures, with a free spin and the program's search for lower electronic states, in r²SCAN, r²SCAN+rVV10 and PBEsol at 570 eV, and in HSE06 and DD-PBE0 at 510 eV. (The cutoffs are smooth, and the program's warnings quote their upper ends, 10% higher.) Another method may prefer another site, spin or path than r²SCAN's. DD-PBE0 is PBE0 with 1/ε∞ of exact exchange, here 0.29. A full shell with a wide gap was tested for a magnetic state only in r²SCAN. There is no spin–orbit coupling, and no thermal or zero-point term. A cell's highest filled and lowest empty Kohn–Sham levels are given where they lie at the guest, shifted for its images, which can put them outside the gap.", "cells": "The film is modelled by 6 periodic cells, with no surface, which were chosen from 8 for a low energy and a wide gap. First the learned potential PET-MAD-S 1.6 quenched them from the melt at a median rate of about 50 K/ps, with springs to keep hot anions from pairing. r²SCAN, in an earlier build of our DFT code, then aged each by keeping whichever of over 100 local disturbances lowered it, and r²SCAN+rVV10 relaxed it to zero stress. This record uses 2 of them.", "check_against_measurements": "We found no measured energy of solution or charge level to check these against. Ten ions' bonds in silica, two silicate glasses and As₂Se₃ were a mean of 3.7% from those in X-ray absorption, and mostly too long, which missed our mark of 3%. The measured ions have compensating charges nearby, which these lack, and six are in a glass of another composition.", "known_errors": "Cells scatter by a median 0.14 eV, and in 10 trials another seed's first search moved the stablest energy by a mean of 0.15 eV (each about 6% of a typical one), and at worst by 0.65 eV. In cells four times as large, 9 energies at charge +1 moved by a mean of 0.02 eV (about 1%), 16 at +2 by 0.10 eV (2%), and 10 at higher charges by 0.25 eV (5%), and at worst by 0.53 eV. About a tenth of charged sites have a potential that is centred away from the guest, and can be further off. VASP's r²SCAN, at the same structures, differed from 21 energies of solution by a mean of 0.04 eV (1.5%). A search twice as hard found a site over 0.1 eV lower for 16 of 81 charges, and ended that much higher for 3. Real films have rarer and deeper sites, and other defects, than a few small cells do, and their density may differ.", "film_alone": {"atoms_in_a_cell": {"Ga": 42, "O": 63}, "density_g_per_cm3": 5.33, "r²SCAN_permittivity_at_Γ_as_a_median_of_three_cells": {"static": 11.27, "optical": 3.47}, "gap_at_Γ_eV": {"r²SCAN": 2.6, "r²SCAN+rVV10": 2.55, "PBEsol": 1.95, "HSE06": 3.78, "DD-PBE0": 4.93}}, "definitions": "An energy of solution is that of moving one atom from its own crystal (fcc Pd, relaxed in each semilocal method on a dense mesh), or from the vacuum, to the lowest site found in a cell. Any electrons go to or from the middle of that method's gap. A real contact sets another Fermi level, and each eV higher adds the charge × 1 eV, so a negative energy needn't mean that the metal dissolves. A charge is the whole cell's, and needn't be the guest's oxidation state. Its images are corrected by Kumagai and Oba's scheme. Charges from −1 to +2 were tried. A learned potential relaxed over 100 starts in a cell, in its voids and its bonds, and at each charge r²SCAN relaxed the lowest few and some others. In cell 1 r²SCAN also started from low sites found there for Sn, Pt and Mn. In cell 2 r²SCAN also started from low sites found there for Rh, Au and Mg. The guest replaces no atom, so a slow reaction with the film could end lower. A charge has values only if r²SCAN leaves no loose electron, hole or spin in the film in at least half of the cells, though the film's own bonds may take up or give a pair of electrons. A level under 0 or over the gap lies in a band. Two of the film's atoms count as bonded up to 0.33 Å over their covalent radii's sum, unless both are Si, Ge, B or P and they share two or more N, O or C neighbours. A bond is listed as broken or made only if their distance also changes by over 0.5 Å, and a metal's contacts with metals, Si or Ge aren't listed.", "references'_moments_μB": {"an_atom_of_its_crystal": {"r²SCAN": 0.4, "r²SCAN+rVV10": 0.4, "PBEsol": 0.2}}, "methods_agree_on": {"the_sign_from_its_crystal": true, "the_sign_from_the_free_atom": true}, "doubts": ["Some of these results are doubtful; see the notes after them."], "notes_on_the_results": {"doubts": ["At charge +1 in cell 2, in r²SCAN, r²SCAN+rVV10, PBEsol, HSE06 and DD-PBE0, an electron lies in the film, away from the guest.", "At charge +1 in cell 2, the program questions the state or energy in HSE06 and DD-PBE0 (gap_may_close).", "At charge +1 in cell 2, the film ends 0.73 eV lower in r²SCAN once the guest is taken out again, and that gain isn't counted.", "At charge +1, the cells' sites rank quite differently in PBEsol and DD-PBE0 than in r²SCAN, so the mean there is probably too high, and its levels unsure.", "At charge +2 in cell 2, a site that was lower only by the film's own settling was passed over."]}, "run_times": ["the guest's starting places, by geometry alone, 2 runs: 7 to 16 s each on 4 vCPUs (AMD EPYC 9755).", "relaxations with a learned potential, and not DFT, 16 runs (106 atoms): 3 to 13 s each on one shared H100.", "relaxations at each charge, in r²SCAN at the searches' cutoff, in our DFT code, 2 runs (106 atoms): 109 to 111 s each on one H100.", "relaxations at each charge, in r²SCAN at the searches' cutoff, in our DFT code, 9 runs (106 atoms): 178 to 1,189 s each on 4 vCPUs (AMD EPYC 9755).", "single points in r²SCAN, then r²SCAN+rVV10, then PBEsol, with the search for lower states, in our DFT code, 8 runs (105 to 106 atoms): 54 to 344 s each on 8 vCPUs (AMD EPYC, AMD EPYC 9755).", "single points in HSE06, then DD-PBE0, with the search for lower states, in our DFT code, 2 runs (105 atoms): 13 s each on one H200.", "relaxations of the film with the guest taken out, in r²SCAN at the searches' cutoff, in our DFT code, 7 runs (105 atoms): 133 to 540 s each on 4 vCPUs (AMD EPYC 9755).", "single points in r²SCAN, with the search for lower states, in our DFT code, 7 runs (105 atoms): 55 to 189 s each on 8 vCPUs (AMD EPYC 9755).", "single points in HSE06, then DD-PBE0, with the search for lower states, in our DFT code, 6 runs (106 atoms): 25 to 42 s each on one H100.", "the free atom in r²SCAN, in our DFT code (1 atoms): 465 s on 8 vCPUs (AMD EPYC).", "the free atom in r²SCAN+rVV10, in our DFT code (1 atoms): 400 s on 8 vCPUs (AMD EPYC).", "the free atom in PBEsol, in our DFT code (1 atoms): 123 s on 8 vCPUs (AMD EPYC).", "the free atom in HSE06, in our DFT code (1 atoms): 120 s on 8 vCPUs (AMD EPYC).", "the free atom in DD-PBE0, in our DFT code (1 atoms): 115 s on 8 vCPUs (AMD EPYC 9755).", "the guest's own crystal, relaxed in r²SCAN, in our DFT code (1 atoms): 10 s on 8 vCPUs (AMD EPYC).", "the guest's own crystal, relaxed in r²SCAN+rVV10, in our DFT code (1 atoms): 13 s on 8 vCPUs (AMD EPYC).", "the guest's own crystal, relaxed in PBEsol, in our DFT code (1 atoms): 11 s on 8 vCPUs (AMD EPYC)."]}